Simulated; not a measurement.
{"step": "cyclo[C(CH2CH3)(SiI2)CHCHCHCH]* → cyclo[C(CH2CH3)(SiI)CHCHCHCH]* + I*", "face": "NiSi(111)", "about": "Part of a network of reactions for the thermal atomic layer deposition of NiSi on itself. The slab was cut from the crystal at rev-vdW-DF2's lattice (a = 5.156, b = 3.364, c = 5.600 Å), and is 8.2 Å thick, with its lowest 57% of atoms held and Ni and Si outermost. In rev-vdW-DF2 it had the lowest surface energy, by only 1 to 3%, of 39 endings of 9 low-index faces that aren't polar, each in its smallest cell, at chemical potentials midway between those of the film's equilibria with its two neighbouring solids. In rev-vdW-DF2's tests of this slab with Cl, CO and an adatom, a finer k-mesh than the energies' moved an energy of adsorption by up to 0.01 eV (0.8%), a wider cell (where the site was the same) by 0.009 eV (0.7%), and more held layers by 0.03 eV (2.3%), where the percentages are of those energies' mean size.", "method": "Plane-wave PAW DFT in our DFT code. rev-vdW-DF2 made the structures and vibrations, from starts that learned potentials proposed, and r²SCAN+rVV10, optB88-vdW and RPBE are single points on those structures. optB88-vdW is close kin to rev-vdW-DF2, so their agreement shows little, and RPBE has no dispersion, so it binds large fragments too weakly. A star marks what is adsorbed. Each fragment is alone in its cell on a clean face, where a film that grows is crowded and rough. Energies are electronic, with no zero-point energy unless they say so. The slab is Ni56Si64, with its lowest 68 atoms held, in a cell of 1.54 nm² by 27.5 Å, with a dipole correction. Its k-mesh is 2×2 shifted for structures and 3×3 shifted for energies, which are extrapolated from a Gaussian smearing of 0.2 eV. Each energy had a search for lower electronic states. rev-vdW-DF2's also tested for a magnet, and the other methods have spin only where it found one. Wavenumbers are with the slab held still, so by the reduced mass the stretch of a bond to one of its atoms is too low, by up to about half where that atom is much the lighter. Reactants and products are each at their lowest found, and apart, from runs that aren't among those timed here. Atoms count as bonded within 1.22 times the sum of their covalent radii plus 0.1 Å, and hollows of different stacking aren't told apart.", "search": "The learned potential PET-MAD began 18 scans and 40 guesses with the bonds half made, and refined the lowest, which it also tried at 24 other places. Another learned potential climbed from 32 copies of the lowest tops. DFT tried 2 of the lowest paths, and a lower one may exist. Moves between sites and conformers are taken to be faster than the step. One calculator jumped between all these structures, which is the likely cause of any warning on its trajectory's energy.", "known_errors": ["Against 15 barriers of small molecules on Ru, Rh, Ir and NiAl, derived from measurements (three are those of functionals that match molecular beams, one of them RPBE), the mean absolute error was 0.41 eV (46% of the mean size) in rev-vdW-DF2, 0.50 (55%) in r²SCAN+rVV10, 0.35 (39%) in optB88-vdW and 0.16 (18%) in RPBE. On average rev-vdW-DF2 put the 7 from the gas 0.56 eV (77%) too low, the 5 splittings on the surface 0.29 eV (31%) too low and the 3 recombinations 0.28 eV (22%) too high. In rev-vdW-DF2, 29 differences between them of over 0.2 eV (0.87 on average) were 58% off, and 86% had the right sign. So rev-vdW-DF2 missed our pass mark (0.2 eV and 25%, with differences under 50% off and 85% right in sign). RPBE met it. Trends between faces are barely tested. No measured case had a halogen, a precursor or a large ligand, or was on Mo or a silicide.", "A random 162 steps were searched again on PET-MAD alone, about three times as hard and from another seed. In rev-vdW-DF2 its top was over 0.1 eV lower (about 14% of a typical barrier) in 24, and that much higher in 11. Only 10 of the lower ones were converged saddles that lead to the products, and those were at most 0.5 eV lower.", "As a test of the program alone, VASP made r²SCAN+rVV10 single points on the same structures for 1099 steps of smaller fragments without spin. Its barriers differed from our DFT code's by a mean 0.004 eV (0.6% of their mean size), and by at most 0.03."], "outcome": "The top is a saddle that was converged on DFT's forces, with a negative curvature along its mode. DFT relaxations from its two sides gave the structures before and after it. Those could stop at 0.05 eV/Å, so either may be a shelf and no true minimum.", "top_above_the_reactants_eV": {"rev-vdW-DF2": 0.15, "r²SCAN+rVV10": 0.15, "optB88-vdW": 0.11, "RPBE": -0.02, "range": "0.17 eV, 158% of their mean size (0.04 eV without RPBE)"}, "reaction_energy_eV": {"rev-vdW-DF2": -0.47, "r²SCAN+rVV10": -0.59, "optB88-vdW": -0.41, "RPBE": -0.6, "range": "0.19 eV, 37% of their mean size (0.18 eV without RPBE)", "signs": "agree"}, "rates": {"about": "By transition-state theory, at kT/h over the highest in free energy of the top and the two sides, with no tunnelling, diffusion or count of equivalent paths. Where two fragments meet, a constant is per site, and is to be multiplied by both coverages. The adsorbate's atoms vibrate harmonically on a rigid slab, with imaginary modes and those under 50 cm⁻¹ raised to that, which understates the entropy of what is loosely bound.", "°C": [200, 300, 400], "forward": {"rev-vdW-DF2_zero_point_change_to_the_top_eV": -0.02, "rev-vdW-DF2_prefactor_over_the_top_at_300_°C_per_s": "3.4e+13", "log10_rate_constant_per_s": {"rev-vdW-DF2": [12.0, 12.4, 12.6], "r²SCAN+rVV10": [12.0, 12.3, 12.6], "optB88-vdW": [12.5, 12.7, 12.9], "RPBE": [13.0, 13.1, 13.1], "range": [1.0, 0.8, 0.5], "range_without_RPBE": [0.5, 0.4, 0.3]}}, "backward": {"rev-vdW-DF2_zero_point_change_to_the_top_eV": 0.01, "rev-vdW-DF2_prefactor_over_the_top_at_300_°C_per_s": "1.7e+13", "log10_rate_constant_per_s": {"rev-vdW-DF2": [6.5, 7.7, 8.6], "r²SCAN+rVV10": [5.1, 6.6, 7.6], "optB88-vdW": [7.5, 8.6, 9.3], "RPBE": [6.0, 7.2, 8.1], "range": [2.4, 2.0, 1.7], "range_without_RPBE": [2.4, 2.0, 1.7]}}}, "in_rev-vdW-DF2": {"apart": {"cyclo[C(CH2CH3)(SiI2)CHCHCHCH]*": "Si to 1 Ni; I to 1 Si; C to 1 Si (×4)", "cyclo[C(CH2CH3)(SiI)CHCHCHCH]*": "Si to 1 Ni and 2 Si; C to 1 Si (×3); C to 1 Ni", "I*": "I to 1 Si"}, "along_the_path": {"before": {"eV_against_the_top_on_the_structures_mesh": -0.11, "parting_Si9–I11_Å": 2.72, "bonded": "Si to 1 Ni; I to 1 Si; C to 1 Si (×2)"}, "top": {"eV_against_the_top_on_the_structures_mesh": 0.0, "parting_Si9–I11_Å": 3.35, "bonded": "Si to 1 Ni and 2 Si; I to 1 Si; C to 1 Si (×2)"}, "after": {"eV_against_the_top_on_the_structures_mesh": -0.23, "parting_Si9–I11_Å": 4.26, "bonded": "Si to 2 Ni and 2 Si; I to 1 Si; C to 1 Si (×2)"}}, "at_the_top": {"bonds_to_the_slab_Å": {"Si9–Ni(s)": [2.16], "Si9–Si(s)": [2.83, 2.91], "I11–Si(s)": [2.58], "C12–Si(s)": [2.0], "C14–Si(s)": [1.95]}, "own_bonds_Å": {"C1–C5": 1.53, "C5–C8": 1.54, "C8–Si9": 1.94, "Si9–I10": 2.52, "C8–C12": 1.56, "C12–C14": 1.55, "C14–C16": 1.5, "C8–C18": 1.51, "C16–C18": 1.34}, "bader_charge_e": -1.22, "bader_charges_e": {"C1": 0.03, "C5": 0.05, "C8": -0.58, "Si9": 1.29, "I10": -0.43, "I11": -0.44, "C12": -0.55, "C14": -0.58, "C16": -0.04, "C18": -0.06}, "work_function_eV": {"clean": 4.92, "with_it": 4.44}, "d_band_centre_of_the_bonded_atoms_when_clean_eV": -2.01, "largest_move_of_a_slab_atom_Å": 0.33, "wavenumbers_cm-1": "65i 24 38 41 52 63 96 113 122 133 164 191 205 239 271 297 371 395 422 492 563 630 722 750 763 792 838 886 925 931 968 991 1021 1046 1061 1092 1103 1108 1171 1199 1257 1296 1317 1366 1428 1447 1452 1563 2883 2911 2946 2947 2950 3014 3018 3070 3102", "structure_Å": "C1 0.00 0.00 5.22; H2 1.08 0.07 5.41; H3 -0.48 -0.31 6.16; H4 -0.37 1.01 4.97; C5 -0.30 -1.00 4.11; H6 0.15 -1.98 4.37; H7 -1.39 -1.17 4.03; C8 0.25 -0.61 2.72; Si9 -0.75 0.76 1.78; I10 -2.80 1.48 3.06; I11 0.83 3.62 2.52; C12 0.25 -1.81 1.72; H13 -0.51 -2.55 2.01; C14 1.69 -2.40 1.78; H15 1.75 -3.26 2.47; C16 2.49 -1.25 2.32; H17 3.58 -1.26 2.36; C18 1.72 -0.25 2.77; H19 2.09 0.68 3.21; Si(s) -0.27 -1.27 -0.13; Si(s) -2.14 2.24 -0.30; Ni(s) -0.17 1.07 -0.27; Si(s) 1.12 2.98 0.04; Si(s) 2.28 -3.06 0.05"}}, "notes": ["Whatever has over nine atoms other than H is in a wider cell than the rest. Each energy is taken against its own cell's clean slab."], "run_times": ["a search for a fragment's poses with the learned potential PET-MAD (139 atoms): 1,223 s on 16 vCPUs (AMD EPYC).", "a search for a step's saddles with the learned potential PET-MAD (139 atoms): 1,138 s on 16 vCPUs (Intel Xeon).", "rev-vdW-DF2 search for a saddle and its ends in our DFT code, with the learned potential PET-MAD choosing the steps (139 atoms): 965 s on 16 vCPUs (AMD EPYC).", "rev-vdW-DF2 relaxation of a slab in our DFT code (120 atoms): 55 s on 16 vCPUs (AMD EPYC).", "rev-vdW-DF2 single point on a slab in our DFT code, with a search for lower electronic states, 3 runs (120 to 139 atoms): 36 to 1,749 s each on 16 vCPUs (AMD EPYC, Intel Xeon).", "r²SCAN+rVV10 single point on a slab in our DFT code, with a search for lower electronic states, 2 runs (120 to 139 atoms): 214 to 426 s each on 16 vCPUs (AMD EPYC, Intel Xeon).", "optB88-vdW single point on a slab in our DFT code, with a search for lower electronic states, 2 runs (120 to 139 atoms): 69 to 105 s each on 16 vCPUs (AMD EPYC).", "RPBE single point on a slab in our DFT code, with a search for lower electronic states, 2 runs (120 to 139 atoms): 54 to 221 s each on 16 vCPUs (AMD EPYC, Intel Xeon).", "searches for saddles and their ends with a learned potential, and not DFT (139 atoms): 30 s on one shared H100.", "rev-vdW-DF2 force constants of an adsorbate by finite differences in our DFT code, 4 runs (139 atoms): 817 to 1,858 s each on 16 vCPUs (AMD EPYC, Intel Xeon)."]}